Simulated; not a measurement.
{"formula": "CaCu3Co4O12", "space_group": "Im-3", "property": "relaxed structure and formation energy", "method": {"name": "r²SCAN+U (U = 2.3 eV on Co)", "program": "dft", "known_error": "On oxides and halides with a U in our tests, it missed measured formation enthalpies by 0.03 eV per atom and volumes by 1% on average. Its competing phases and elements may have used any of our builds. Put on one zero, their energies agreed within 0.13 meV per atom in nine of ten, but about one magnetic run in fifty ended in another state."}, "notes": ["A learned potential took the relaxation's first steps, and DFT finished it. No distortion of lower symmetry was looked for, except any that an order of spins or orbitals brings, so the crystal may be unstable against one.", "The hull is built from a list of measured and predicted phases of these elements, in the same method. Most of those were relaxed by a learned potential and then loosely by DFT, which in a few left the potential's cell as it was.", "The energies of the metals with a U, and of O₂, F₂ and Cl₂, each have a shift that is fitted to measured formation enthalpies.", "The states at the Fermi level are averaged over about 0.1 eV.", "The formation energy is relative to fcc Ca, fcc Cu, Co's fitted energy and O₂'s fitted energy.", "Our list of phases has no other structure of this formula, so none was compared.", "r²SCAN binds monovalent Cu in oxides too weakly against divalent Cu and the metal, by about 0.1 eV for each Cu atom in our test against measurement. So it makes Cu₂O unstable against CuO and Cu, though the real one is stable.", "r²SCAN+U can choose the wrong magnetic order, or give one to a crystal that really has none."], "caution": "Some of these results are doubtful; see the notes after them.", "structure": {"cell": {"a": 7.089}, "sites": [["Ca", "2a", 0, 0, 0], ["Cu", "6b", 0, 0.5, 0.5], ["Co", "8c", 0.25, 0.25, 0.25], ["O", "24g", 0, 0.1751, 0.3095]], "relaxed_in": "r²SCAN+U (U = 2.3 eV on Co)", "before_relaxation": {"source": "a calculated one from the Materials Project", "space_group": "Im-3", "cell": {"a": 7.259}, "sites": [["Ca", "2a", 0, 0, 0], ["Cu", "6b", 0, 0.5, 0.5], ["Co", "8c", 0.25, 0.25, 0.25], ["O", "24g", 0, 0.1742, 0.3092]]}}, "values": {"formation_energy_eV_per_atom": -1.207, "energy_above_hull_meV_per_atom": 47, "band_gap_eV": 0.0, "states_at_fermi_level_per_eV_per_atom": 0.39, "unenhanced_sommerfeld_coefficient_mJ_per_K2_per_mol_of_atoms": 0.91, "density_g_per_cm3": 6.14, "volume_Å3_per_atom": 8.91, "magnetic_order": "ferromagnetic", "kind_of_order_is_decided_in_this_method": true, "net_moment_μB_per_formula_unit": 0.42, "dimensions_of_bonding": 3, "is_polar": false, "nearest_neighbours_Å": {"Cu–O": 1.83, "Co–O": 1.9, "Ca–O": 2.52}, "neighbours": {"Ca": "12 O at 2.52 Å [CaO₁₂ icosahedron]", "Cu": "4 O at 1.83 Å [CuO₄ square, angles 85 to 95°]", "Co": "6 O at 1.90 Å [CoO₆ octahedron]", "O": "1 Cu at 1.83 Å, 2 Co at 1.90 Å and 1 Ca at 2.52 Å"}, "shortest_distances_of_other_pairs_Å": {"Ca–Co": 3.07, "Cu–Co": 3.07, "Ca–Cu": 3.54, "Cu–Cu": 3.54, "Co–Co": 3.54}, "lowest_mixture_of_other_formulas": [{"formula": "Co3O4", "space_group": "Fd-3m", "share_of_atoms": 0.467, "formation_energy_eV_per_atom": -1.309, "structure_is_from": "the Materials Project"}, {"formula": "CaCu2O4", "space_group": "I4_1/a", "share_of_atoms": 0.35, "formation_energy_eV_per_atom": -1.586, "structure_is_from": "the Materials Project"}, {"formula": "Cu3O4", "space_group": "P2_1/c", "share_of_atoms": 0.117, "formation_energy_eV_per_atom": -0.753, "structure_is_by_analogy": true}, {"formula": "O2", "share_of_atoms": 0.067}], "energy_above_that_mixture_meV_per_atom": 47}, "measured": ["Measurements find no magnetic order (a paramagnetic metal; quoted by Cheng et al., Physical Review B, 2011)."], "notes_on_the_results": {"notes": ["One compound that might be among its lowest competing phases, Cu₅Co₁₉O₃₂ (structure by analogy, space group R3m, with 56 atoms in its primitive cell), went uncalculated, so the energy above the hull may be too low.", "Through its 12 O, Ca shares faces with 8 Co, and edges with 6 Cu. Through its 4 O, Cu shares edges with 2 Ca, and corners with 8 Co. Through its 6 O, Co shares faces with 2 Ca, and corners with 6 Cu and 6 Co (Co–O–Co 138°).", "The relaxed crystal is itself among the listed phases, one from the Materials Project, and the Materials Project or the COD lists a sample in its space group.", "In its magnetic order, a distortion strains the crystal by up to 0.2%, which is averaged out in the structure that is given.", "Occupations of the d shells' natural orbitals, out of 1 for each spin, with U = 2.3 eV on Co: Co, majority 0.99, 0.98, 0.97, 0.35, 0.34 and minority 0.98, 0.96 × 2, 0.35, 0.34.", "Its Fermi level lies about 0.2 eV below a gap of about 0.5 eV, with 1 hole between them for every 20 atoms.", "The crystal comes out as a metal with its U, which suits insulators: a U favours moments, and an order of charges or orbitals that would open a gap can be missed."]}, "run_times": {"relaxation_and_ground_state": ["r²SCAN+U single point, 15 runs (20 atoms): from 11 s to 36 s (both of those: 4×4×4 k-mesh, spin-polarised) on 4 vCPUs (AMD EPYC), summing to 5.2 min.", "r²SCAN+U single point, 17 runs (spin-polarised): from 8 s (20 atoms, 192 k-points, light settings) to 77 s (80 atoms, 48 k-points, light settings) on 16 vCPUs (AMD EPYC), summing to 6.0 min.", "r²SCAN+U search for the lowest filling of the orbitals, 2 runs (20 atoms, spin-polarised, light settings): 2.2 min (16 k-points) and 9.0 min (3×3×3 k-mesh) on 4 vCPUs (AMD EPYC).", "r²SCAN+U relaxation, 8 runs: from 18 s (20 atoms, 6×6×6 k-mesh, 6 steps) to 4.5 min (40 atoms, 108 k-points, spin-polarised, 9 steps) on 16 vCPUs (AMD EPYC), summing to 12 min.", "r²SCAN+U single point with band energies, 3 runs (20 atoms, 500 k-points, spin-polarised): from 26 s (bands at 19 k-points) to 35 s (bands at 244 k-points) on 16 vCPUs (AMD EPYC), summing to 94 s.", "Together these used 6.3 vCPU-hours."]}}